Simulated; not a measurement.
{"material": "amorphous SiO₂/largely crystalline HfO₂ with an oxide layer of 50% Ce and 50% Gd", "family": "dipole layers between amorphous silica and largely crystalline hafnia", "design": {"dopant": "Ce", "codopant": "Gd", "share": 50}, "added_cations_1e14_per_cm2": {"Ce": 3.63, "Gd": 3.63}, "method": "Learned potentials made this structure. NEP89 quenched the two films, and PET-MAD relaxed them, and then, with every mass set to 25 u, melted the middle of the stack at 5000 K, held it at 3200 K for 4.5 ps, cooled it to 1400 K in 9 ps and then to 100 K, and relaxed it. r²SCAN in VASP at 420 eV (PAW, Γ point, dipole correction) then relaxed it for up to 12 steps, towards 0.12 eV/Å. Atoms tagged 0 stayed where the potentials put them, and those tagged 2 moved as one body. A threshold shift is the vacuum step of a blank, which is the same stack with a layer of HfO₂, less this stack's. The learned potential is poor for open 4f shells, so it melted Y in place of Gd, and only the DFT relaxation tells the two apart. There Gd is trivalent, with its 4f electrons held in the core, so their levels are left out of the gap. Our DFT code has no PAW file of Eu, Gd or Yb with 4f in the core, so VASP calculated these cells. The undoped ones are our DFT code's.", "check_against_measurements": "This method missed its check: for six elements, differences between mean shifts were 0.32 V off, where 0.25 was allowed and predicting no change gives 0.44. That supports a large change's direction, and not its size. The other quantities are unchecked. No measured shift was compared for Ce. Measured with Gd alone, in other stacks: about −0.35 V from a cap of unknown dose, though +0.11 V without the gate's silicon overlayer (Caraveo-Frescas et al., Applied Physics Letters, 2012).", "limits": "There is no silicon channel, gate metal or fixed charge, and the layer was put at the interface by hand. The potentials have no explicit long-range electrostatics. PET-MAD's energies favour large dipoles more than r²SCAN's do, so it probably exaggerates differences between layers. The slab's free faces can set its gap. The melt's height is fixed by an assumed volume for each oxide, which the added thickness mostly repeats.", "note": "This is one small glass. Its step scatters from glass to glass by 0.6 to 1.2 V, depending on the layer, so only the mean of many is a prediction. A state's shares are of its weight inside VASP's PAW spheres, and another division would give other shares.", "zero_of_the_shifts": "The blank only adds HfO₂ to HfO₂, which should shift nothing, yet its vacuum step lies 0.26 ± 0.05 V from that of the stack with no layer, for an unknown cause. So the zero of these shifts is unsure by about that much, and those from the blank were mostly more negative than the measured ones.", "threshold_shift_of_all_cells_V": {"mean": -0.372, "standard_error": 0.061, "cells": 125, "mean_from_the_stack_with_no_layer": -0.116}, "r2SCAN": {"vacuum_step_hafnia_less_silica_eV": -0.921, "slab_gap_eV": 1.287, "highest_filled_state_shares": {"O": 0.95, "Si": 0.0, "Hf": 0.05, "Ce": 0.0, "Gd": 0.0}, "lowest_empty_state_shares": {"O": 0.01, "Si": 0.0, "Hf": 0.0, "Ce": 0.99, "Gd": 0.0}, "threshold_shift_V": -0.541, "largest_force_left_eV_per_angstrom": 0.373, "dopants": {"Ce": {"effective_coordination_number": 4.18, "oxygen_bond_angstrom": 2.159, "share_of_its_oxygens_on_Si": 0.56, "share_of_its_oxygens_on_Hf": 0.39}, "Gd": {"effective_coordination_number": 5.73, "oxygen_bond_angstrom": 2.308, "share_of_its_oxygens_on_Si": 0.35, "share_of_its_oxygens_on_Hf": 0.6}}, "Si_O_Si_bridges": 39, "oxygens_on_one_Si": 18, "O_O_bonds": 0}, "structure_from_the_learned_potentials": {"cell_angstrom": [10.5, 10.5, 29.0], "elements": "O Si O O O O O O O O O O O Si Si Si O O Si Si O O O O Si Si O Si Si O Si O Si O O O O Si O Si Si O O O Si O O O O O Si O O O O O O O Si O Si O Si O O Si Si Si Si O O O Hf O O Hf Hf O O O O O O O O O O O O Hf O O O Hf O Hf O O O O O O Hf O Hf O O Hf Hf Hf O O Hf O O O Hf Hf O O O O Hf O Hf Hf O Hf O Hf O Hf O O Hf Hf O O O Hf O O O Hf O Ce O O Ce Gd O O O Gd Ce O Ce Gd O O O O O Gd O O", "tags": "0110011100010000110011011111000110010011100000101001011000011110001100111112112222211121222111121121222111221121222211221121212211222112221112121111111111111111111111", "positions_angstrom": [[9.02, 7.674, 5.92], [8.906, 7.999, 12.01], [3.757, 7.791, 10.354], [6.569, 7.898, 8.53], [5.704, 0.952, 7.571], [7.717, 7.763, 13.179], [6.16, 4.125, 12.209], [2.583, 1.628, 9.691], [7.184, 9.766, 5.982], [5.627, 4.313, 5.354], [6.888, 3.154, 7.238], [0.108, 2.033, 11.23], [9.786, 10.264, 5.879], [10.114, 6.482, 6.258], [3.222, 9.884, 6.2], [6.782, 3.162, 5.61], [5.754, 9.341, 11.921], [0.838, 4.603, 11.803], [4.653, 4.762, 6.619], [9.652, 3.538, 5.894], [5.61, 5.683, 10.189], [1.275, 7.027, 10.62], [3.261, 10.345, 7.752], [5.976, 3.034, 9.557], [5.493, 4.061, 10.758], [2.302, 7.823, 9.672], [1.841, 9.503, 9.74], [0.855, 6.226, 11.995], [9.175, 4.836, 8.516], [6.327, 1.685, 5.12], [5.993, 0.391, 6.047], [6.98, 10.232, 9.756], [4.735, 0.894, 14.676], [0.166, 2.249, 5.753], [3.303, 5.57, 6.195], [7.204, 1.073, 11.975], [5.41, 5.811, 7.585], [2.508, 6.942, 6.612], [1.084, 10.255, 14.467], [6.19, 0.174, 11.12], [7.687, 8.891, 9.228], [2.224, 7.022, 8.204], [3.272, 8.268, 6.119], [9.987, 6.098, 7.85], [8.67, 9.215, 6.41], [1.891, 0.118, 5.578], [8.204, 8.03, 10.518], [4.352, 3.371, 7.456], [9.124, 0.272, 15.416], [10.084, 5.055, 5.447], [0.534, 0.724, 6.282], [9.647, 4.231, 9.932], [1.067, 7.062, 5.9], [4.828, 0.961, 10.74], [9.776, 9.372, 12.096], [8.748, 9.251, 8.032], [8.274, 3.358, 5.038], [9.363, 3.619, 7.477], [5.638, 2.512, 8.044], [2.676, 1.374, 12.242], [10.263, 9.66, 15.28], [3.886, 1.23, 16.08], [10.114, 3.603, 11.372], [4.597, 10.316, 5.48], [0.81, 0.624, 7.911], [6.348, 6.304, 8.785], [3.555, 1.92, 11.01], [8.247, 7.535, 14.763], [2.168, 0.381, 8.801], [7.698, 5.417, 8.78], [8.52, 5.973, 15.08], [9.005, 3.511, 12.539], [0.15, 7.8, 18.256], [7.269, 8.904, 20.283], [5.92, 1.113, 18.096], [2.027, 0.815, 23.529], [2.027, 10.23, 19.742], [0.422, 6.149, 19.569], [3.776, 7.214, 23.961], [3.776, 10.021, 23.902], [7.275, 10.023, 23.909], [7.278, 1.964, 23.96], [3.777, 4.771, 23.907], [5.669, 3.707, 18.331], [7.323, 3.712, 20.352], [7.299, 6.188, 20.086], [9.017, 4.818, 21.953], [2.033, 8.506, 18.665], [9.026, 7.539, 22.145], [9.026, 0.817, 23.532], [5.525, 10.066, 21.948], [10.481, 3.433, 16.178], [3.346, 8.229, 16.47], [5.566, 10.37, 19.828], [0.108, 8.891, 20.228], [2.027, 6.066, 23.534], [2.062, 0.664, 17.751], [4.865, 2.199, 13.74], [9.016, 10.066, 21.947], [0.322, 0.886, 19.765], [7.275, 4.774, 23.915], [5.526, 4.818, 21.952], [5.528, 0.816, 23.533], [3.766, 0.866, 19.758], [5.429, 5.054, 19.77], [8.865, 8.998, 18.256], [3.776, 1.962, 23.959], [0.278, 3.402, 22.433], [9.556, 5.147, 16.521], [1.982, 4.77, 19.849], [2.024, 4.813, 21.951], [8.849, 3.885, 18.194], [3.779, 8.651, 22.43], [2.027, 2.287, 22.142], [5.527, 7.539, 22.148], [2.024, 10.062, 21.946], [3.988, 7.806, 18.427], [9.086, 5.093, 19.858], [0.274, 10.021, 23.899], [0.278, 7.214, 23.959], [3.983, 8.871, 20.226], [5.594, 6.504, 18.239], [0.277, 8.651, 22.429], [5.715, 9.053, 18.215], [7.277, 3.407, 22.436], [9.035, 10.322, 19.847], [7.278, 7.215, 23.962], [3.778, 3.402, 22.433], [3.492, 6.115, 19.458], [7.279, 2.474, 18.775], [0.278, 1.962, 23.958], [9.025, 6.068, 23.536], [5.529, 2.289, 22.147], [3.808, 3.733, 20.318], [7.257, 7.606, 18.648], [5.528, 6.067, 23.537], [9.027, 2.29, 22.145], [0.276, 4.772, 23.904], [9.712, 8.266, 14.673], [2.576, 10.053, 15.969], [0.171, 3.699, 20.302], [2.027, 7.536, 22.144], [2.001, 3.521, 18.29], [7.276, 8.656, 22.433], [7.378, 8.174, 15.968], [0.252, 2.252, 17.896], [0.64, 6.357, 16.721], [9.792, 6.67, 12.159], [5.016, 7.425, 12.086], [5.089, 4.298, 14.356], [1.773, 6.631, 13.237], [7.301, 0.997, 20.23], [8.731, 1.147, 18.106], [3.888, 2.327, 18.031], [0.879, 0.294, 12.049], [7.035, 3.539, 15.123], [7.544, 2.336, 13.617], [7.34, 10.28, 16.633], [3.55, 4.685, 15.73], [8.892, 6.44, 18.086], [4.569, 6.448, 13.774], [0.581, 9.211, 16.64], [3.946, 3.505, 10.992], [2.538, 6.413, 15.247], [3.838, 10.072, 14.331], [6.302, 0.57, 14.974]]}, "structure_after_r2SCAN": {"cell_angstrom": [10.5, 10.5, 29.0], "elements": "O Si O O O O O O O O O O O Si Si Si O O Si Si O O O O Si Si O Si Si O Si O Si O O O O Si O Si Si O O O Si O O O O O Si O O O O O O O Si O Si O Si O O Si Si Si Si O O O Hf O O Hf Hf O O O O O O O O O O O O Hf O O O Hf O Hf O O O O O O Hf O Hf O O Hf Hf Hf O O Hf O O O Hf Hf O O O O Hf O Hf Hf O Hf O Hf O Hf O O Hf Hf O O O Hf O O O Hf O Ce O O Ce Gd O O O Gd Ce O Ce Gd O O O O O Gd O O", "tags": "0110011100010000110011011111000110010011100000101001011000011110001100111112112222211121222111121121222111221121222211221121212211222112221112121111111111111111111111", "positions_angstrom": [[9.02, 7.674, 5.92], [8.854, 8.195, 11.974], [3.718, 7.779, 10.358], [6.569, 7.898, 8.53], [5.704, 0.952, 7.571], [7.566, 8.028, 13.049], [6.225, 4.198, 12.12], [2.48, 1.652, 9.704], [7.184, 9.766, 5.982], [5.627, 4.313, 5.354], [6.888, 3.154, 7.238], [-0.007, 2.153, 11.284], [9.786, 10.264, 5.879], [10.114, 6.482, 6.258], [3.222, 9.884, 6.2], [6.782, 3.162, 5.61], [5.645, 9.452, 11.778], [0.799, 4.758, 11.836], [4.653, 4.762, 6.619], [9.652, 3.538, 5.894], [5.604, 5.745, 10.171], [1.182, 7.119, 10.586], [3.261, 10.345, 7.752], [5.992, 3.066, 9.54], [5.504, 4.125, 10.704], [2.278, 7.829, 9.653], [1.845, 9.511, 9.724], [0.799, 6.38, 11.997], [9.175, 4.836, 8.516], [6.327, 1.685, 5.12], [5.993, 0.391, 6.047], [6.867, 10.261, 9.608], [4.624, 0.939, 14.202], [0.166, 2.249, 5.753], [3.303, 5.57, 6.195], [7.177, 1.187, 11.69], [5.41, 5.811, 7.585], [2.508, 6.942, 6.612], [0.915, 10.508, 14.082], [6.103, 0.266, 10.955], [7.648, 8.931, 9.182], [2.224, 7.022, 8.204], [3.272, 8.268, 6.119], [9.987, 6.098, 7.85], [8.67, 9.215, 6.41], [1.891, 0.118, 5.578], [8.178, 8.121, 10.488], [4.352, 3.371, 7.456], [8.945, 0.679, 14.86], [10.084, 5.055, 5.447], [0.534, 0.724, 6.282], [9.675, 4.299, 9.936], [1.067, 7.062, 5.9], [4.713, 1.047, 10.643], [9.687, 9.585, 12.033], [8.748, 9.251, 8.032], [8.274, 3.358, 5.038], [9.363, 3.619, 7.477], [5.638, 2.512, 8.044], [2.545, 1.674, 12.202], [10.072, 10.033, 14.918], [3.964, 1.25, 15.709], [10.089, 3.745, 11.406], [4.597, 10.316, 5.48], [0.81, 0.624, 7.911], [6.348, 6.304, 8.785], [3.5, 2.071, 10.975], [7.976, 7.869, 14.666], [2.168, 0.381, 8.801], [7.698, 5.417, 8.78], [8.173, 6.28, 14.928], [8.97, 3.751, 12.557], [0.097, 8.426, 17.902], [7.211, 9.562, 19.769], [5.857, 1.761, 17.617], [1.971, 1.497, 22.999], [2.005, 10.917, 19.24], [0.383, 6.79, 19.177], [3.72, 7.896, 23.431], [3.72, 10.703, 23.372], [7.219, 10.705, 23.38], [7.222, 2.646, 23.43], [3.72, 5.453, 23.377], [5.647, 4.361, 17.794], [7.274, 4.347, 19.808], [7.257, 6.81, 19.552], [8.96, 5.5, 21.423], [2.02, 9.255, 18.099], [8.969, 8.221, 21.616], [8.97, 1.499, 23.002], [5.469, 10.748, 21.418], [10.512, 4.031, 15.661], [3.286, 8.522, 16.046], [5.484, 11.054, 19.337], [0.059, 9.52, 19.712], [1.971, 6.748, 23.004], [1.917, 1.299, 17.18], [4.806, 2.332, 13.399], [8.959, 10.749, 21.418], [0.258, 1.503, 19.274], [7.218, 5.456, 23.385], [5.469, 5.5, 21.423], [5.472, 1.498, 23.003], [3.687, 1.521, 19.194], [5.385, 5.657, 19.254], [8.79, 9.627, 17.781], [3.72, 2.644, 23.43], [0.221, 4.084, 21.904], [9.622, 5.698, 16.15], [1.926, 5.378, 19.353], [1.968, 5.495, 21.421], [8.876, 4.51, 17.698], [3.722, 9.334, 21.901], [1.971, 2.969, 21.612], [5.47, 8.221, 21.618], [1.968, 10.744, 21.416], [3.934, 8.429, 18.007], [9.042, 5.737, 19.376], [0.218, 10.703, 23.369], [0.221, 7.896, 23.43], [3.886, 9.549, 19.76], [5.517, 7.13, 17.792], [0.221, 9.333, 21.9], [5.617, 9.694, 17.77], [7.22, 4.089, 21.907], [8.942, 10.97, 19.334], [7.222, 7.897, 23.432], [3.721, 4.085, 21.903], [3.379, 6.735, 18.899], [7.236, 3.131, 18.204], [0.222, 2.644, 23.429], [8.969, 6.75, 23.007], [5.473, 2.971, 21.618], [3.761, 4.41, 19.816], [7.201, 8.218, 18.127], [5.471, 6.749, 23.008], [8.97, 2.973, 21.616], [0.219, 5.454, 23.375], [9.465, 8.562, 14.594], [2.434, 10.328, 15.621], [0.116, 4.338, 19.802], [1.97, 8.218, 21.614], [1.914, 4.134, 17.805], [7.22, 9.338, 21.904], [7.153, 8.548, 15.868], [0.216, 2.814, 17.418], [0.721, 6.867, 16.402], [9.758, 6.885, 12.226], [5.079, 7.496, 12.013], [5.339, 4.334, 14.26], [1.773, 6.811, 13.19], [7.242, 1.659, 19.686], [8.685, 1.764, 17.596], [3.827, 2.976, 17.279], [0.915, 0.396, 11.863], [7.014, 3.121, 15.187], [7.698, 2.235, 13.42], [7.104, 10.878, 16.275], [3.635, 4.544, 15.567], [8.914, 7.082, 17.652], [4.656, 6.5, 13.706], [0.425, 9.771, 16.286], [3.932, 3.634, 10.872], [2.641, 6.466, 15.132], [3.531, 10.264, 13.854], [6.162, 0.413, 14.335]]}, "run_times": ["melt and quench of 2 cells with the learned potential PET-MAD, 64 runs (166 atoms): 2,301 to 6,951 s each on 4 vCPUs (AMD EPYC, Intel Xeon).", "r²SCAN relaxation in VASP, 128 runs (166 atoms): 1,410 to 22,341 s each on 16 vCPUs (AMD EPYC, Intel Xeon).", "HSE06 single point in VASP, 4 runs (166 atoms): 1,555 to 2,785 s each on 16 vCPUs (AMD EPYC, Intel Xeon)."]}